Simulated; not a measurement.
{"formula": "Sr2Al2O5", "space_group": "Ima2", "property": "dielectric response", "method": {"name": "r²SCAN perturbation theory, at 0 K", "program": "dft", "known_error": "In our tests against measurements, in r²SCAN, electronic permittivities of main-group and closed-shell compounds were typically 4% too high (65 crystals), and static ones under 20 were 4% off (85, mostly measured at room temperature)."}, "notes": ["The indices and the reflectance, at normal incidence, hold well below the gap and above the vibrations, and the polarisability is by Clausius and Mossotti's relation. A single permittivity is a mean over directions, and the single index and the reflectance follow from the mean electronic permittivity. The principal indices are listed lowest first, and the birefringence is their spread.", "Tensors have x along a and y in the plane of a and b, and a Born tensor is that of the atom at its site's listed position, with a row for each direction of the field. An element's sites are numbered in the structure's order.", "The listed frequencies are harmonic, at Γ and transverse, with each degenerate set given once. Stability away from Γ wasn't calculated.", "The static permittivity is for a cell that keeps its shape, so it leaves out any part from a piezoelectric strain.", "The remaining notes are on the crystal's structure and ground state.", "The gap in r²SCAN is typically 20 to 30% too narrow, by our tests."], "values": {"static_permittivity": 14.6, "electronic_permittivity": 3.29, "ionic_permittivity": 11.3, "refractive_index": 1.81, "principal_refractive_indices": [1.804, 1.81, 1.826], "birefringence": 0.022, "reflectance_below_the_gap": 0.084, "electronic_polarisability_Å3_per_formula_unit": 11.6, "static_permittivity_tensor": [[20.9, 0, 0], [0, 10.6, 0], [0, 0, 12.4]], "electronic_permittivity_tensor": [[3.33, 0, 0], [0, 3.28, 0], [0, 0, 3.26]], "born_charges_e": [{"site": "Sr", "mean": 2.44, "tensor": [[2.3, -0.08, -0.07], [-0.09, 2.54, 0.03], [-0.06, 0.03, 2.46]]}, {"site": "Al1", "mean": 3.1, "tensor": [[3.05, 0.06, 0], [0.05, 3.16, 0], [0, 0, 3.08]]}, {"site": "Al2", "mean": 2.52, "tensor": [[2.96, 0, 0], [0, 2.17, -0.05], [0, -0.09, 2.42]]}, {"site": "O1", "mean": -2.02, "tensor": [[-2.02, 0, 0], [0, -1.84, -0.37], [0, -0.4, -2.2]]}, {"site": "O2", "mean": -2.18, "tensor": [[-1.82, 0, 0], [0, -2.39, -0.17], [0, -0.18, -2.32]]}, {"site": "O3", "mean": -2.06, "tensor": [[-2.48, 0.24, -0.05], [0.25, -1.9, 0.01], [-0.07, 0.01, -1.79]]}], "infrared_active_frequencies_cm-1": [116, 124, 130, 146, 160, 161, 177, 197, 205, 231, 239, 249, 268, 274, 278, 285, 286, 306, 313, 322, 366, 390, 392, 398, 402, 427, 448, 450, 470, 503, 532, 540, 560, 607, 669, 726, 794, 847, 879], "permittivity_that_each_adds": [0.23, 2.15, 2.28, 0.02, 0.03, 0.04, 0.82, 0.61, 0.33, 0.49, 0.45, 0.04, 0.01, 0.18, 0.12, 0.15, 0.02, 0.0, 0.0, 0.0, 0.4, 0.7, 0.01, 0.94, 0.06, 0.14, 0.61, 0.03, 0.06, 0.02, 0.01, 0.04, 0.03, 0.03, 0.07, 0.0, 0.12, 0.08, 0.03], "other_optical_frequencies_cm-1": [119, 141, 169, 173, 268, 367, 393, 423, 491, 542, 613, 780], "highest_polar_longitudinal_frequency_cm-1": 899}, "structure": {"cell": {"a": 14.867, "b": 5.547, "c": 5.423}, "sites": [["Sr", "8c", 0.1116, 0.0122, 0], ["Al", "4a", 0, 0, 0.4963], ["Al", "4b", 0.25, 0.572, 0.0237], ["O", "4b", 0.25, 0.6739, 0.33], ["O", "8c", 0.0072, 0.7478, 0.2474], ["O", "8c", 0.1414, 0.0489, 0.4858]], "relaxed_in": "r²SCAN", "starting_structure": "a calculated one from the Alexandria database"}, "ground_state": {"method": "r²SCAN", "program": "dft", "energy_above_hull_meV_per_atom": 52, "magnetic_order": "none"}, "notes_on_the_results": {"notes": ["Of the 11.3 that the ions add to the mean permittivity, 2.28 comes from the vibration at 130 cm⁻¹ (kinetic energy 39% Al, 38% Sr and 23% O), 2.15 from that at 124 cm⁻¹ (62% Sr, 23% Al and 15% O) and 0.94 from that at 398 cm⁻¹ (58% Al and 42% O). The lowest vibration that adds 0.1 or more is at 116 cm⁻¹ (46% Sr, 42% O and 12% Al), and adds 0.23. The polar vibrations' mean frequency, weighted by what each adds and taken over inverse squares, is 171 cm⁻¹.", "The lowest optical vibration's kinetic energy is 46% Sr, 42% O and 12% Al, and the highest one's 88% O and 12% Al."]}, "run_times": {"this_property": ["r²SCAN DFPT Γ-point phonons, permittivity and Born charges with their ground state (18 atoms, 36 k-points, further k-points of its own for the field's response): 77 s on 4 vCPUs (AMD EPYC)."]}}